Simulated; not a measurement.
{"formula": "La2MgZnTe5", "space_group": "Cmc2_1", "property": "point defect", "of": {"defect": "Te vacancy", "site": ["Te", "4a", 0, 0.2861, 0.0231]}, "method": {"name": "HSE06 supercell at one k-point, with the atoms held where r²SCAN+rVV10 left them after a search in PBEsol, and corrected for its size", "program": "VASP 6.6.1, with our DFT code for the band gap and the permittivities, and pydefect 0.10.1 for the correction", "known_error": "Seven anion vacancies' levels were 0.5 eV from measured ones on average."}, "notes": ["Charges from +2 to 0 were calculated, in a supercell of 54 atoms whose images lie 11.5 Å apart. There, at one mean-value k-point, away from Γ, VASP relaxed nine defect structures with PBEsol, and then, with r²SCAN+rVV10, the best at each charge that the defect held. A relaxation stops, often at its first step in the second functional, once it is predicted to gain under 4 meV more in the first or 8 meV in the second, and that gain is counted. One that runs out of steps may have up to 50 meV left. The size correction (after Kumagai and Oba) uses a static permittivity of 19 to 20 by axis. Of three sites it is on the one that is lowest at a charge of +2, by 0.06 and 0.64 eV in PBEsol. Its other charges were started only there, and on another site its levels may differ. Of the five sites that Te has, only three were calculated.", "Only the nearest neighbours are listed, so longer bonds may be left out.", "The remaining notes are on the crystal's structure and ground state.", "Without spin–orbit coupling, a narrow gap in r²SCAN+rVV10 of a compound of Sb, Te, Hg or Tl can be too wide as well as too narrow.", "With spin–orbit coupling a gap in r²SCAN+rVV10 is usually too narrow, so it needn't be nearer the real one than the gap without."], "caution": "Some of these results are doubtful; see the notes after them.", "structure": {"cell": {"a": 4.366, "b": 19.011, "c": 12.95}, "sites": [["La", "4a", 0, 0.1132, 0], ["La", "4a", 0, 0.1307, 0.3839], ["Mg", "4a", 0, 0.2025, 0.6738], ["Zn", "4a", 0, 0.4367, 0.2318], ["Te", "4a", 0, 0.0468, 0.6246], ["Te", "4a", 0, 0.2861, 0.0231], ["Te", "4a", 0, 0.3103, 0.3335], ["Te", "4a", 0, 0.3544, 0.688], ["Te", "4a", 0, 0.4977, 0.9078]], "relaxed_in": "r²SCAN+rVV10", "starting_structure": "a calculated one from the Alexandria database"}, "values": {"host_band_gap_eV": 1.37, "stable_charges": [2, 1, 0], "further_charges_may_be_stable": true, "transition_levels": [{"charges": "+2/+1", "above_valence_band_eV": 1.12, "below_conduction_band_eV": 0.26}, {"charges": "+1/0", "above_valence_band_eV": 1.3, "below_conduction_band_eV": 0.08}]}, "ground_state": {"method": "r²SCAN+rVV10", "program": "our DFT code", "energy_above_hull_meV_per_atom": 21, "magnetic_order": "none"}, "notes_on_the_results": {"notes": ["VASP then ran HSE06 on three of the defect's structures and on the perfect cell, with the atoms held. Those are the states that were stable in r²SCAN or might become so, and the hybrid hasn't tested any other charge. The valence-band top is the perfect cell's highest level, moved by r²SCAN's step from its k-point to the true top, and the gap of 1.4 eV is HSE06's by our DFT code. These values leave out spin–orbit coupling, which narrows the ground state's gap by 0.20 eV.", "As the Fermi level rises through the gap, the defect's charge seems to go from +2 to +1, then 0. (+2/+1) lies 1.12 eV above the valence-band top and 0.26 eV below the conduction-band bottom. (+1/0) lies 1.30 eV above the valence-band top and 0.08 eV below the conduction-band bottom. No negative state was found to be stable in the gap.", "Counting from the valence-band top, the study from r²SCAN+rVV10's energies, in the same gap, has (+2/+1) at 1.03 eV; (+1/0) at 1.32 eV.", "At a charge of +2, its 2 nearest Mg (at first 2.94 Å away) move about 0.3 Å outwards, and its 3 nearest La (at first 3.24 to 3.30 Å away) move about 0.15 Å outwards. At a charge of +1, with one unpaired electron and 64% of the atoms' spin on two La, its 2 nearest Mg (at first 2.94 Å away) move about 0.2 Å outwards, and its 3 nearest La (at first 3.24 to 3.30 Å away) move about 0.05 Å outwards. At a charge of 0, one Mg atom nearby moves 1.2 Å towards the site, and then has 4 Te at 2.97 to 3.24 Å, 1 Zn at 3.46 Å and 1 La at 3.52 Å.", "Much of the conduction-band bottom lies on La, whose 4f levels r²SCAN+rVV10 misplaces, so the defect's levels are less sure than usual. No run was made at a negative charge, since the search stops where PBEsol shows no level of the defect's own for more electrons, so such a state isn't ruled out.", "The study in r²SCAN has these doubts, which the hybrid hasn't tested. A separate search, for the crystal's doping limits, found this defect lower, with a formation energy at the valence-band top of 3.22 eV at a charge of −1 and 4.95 eV at −2, though perhaps on another site. So a stable charge or a level may be missing or wrong here.", "The charge +1 is stable by only 0.09 eV, which is within this method's error, so it may not be stable at all."]}, "run_times": {"this_property": ["Our DFT code, r²SCAN single point, 2 runs (18 atoms): 21 s (20 k-points) and 51 s (80 k-points) on 4 vCPUs (AMD EPYC).", "Our DFT code, r²SCAN single point with band energies (18 atoms, 20 k-points, bands at 48 k-points): 22 s on 16 vCPUs (AMD EPYC).", "Our DFT code, r²SCAN single point with band energies, 2 runs (18 atoms): 28 s (60 k-points, bands at 4 k-points) and 34 s (20 k-points, bands at 16 k-points) on 4 vCPUs (AMD EPYC).", "Our DFT code, HSE06 single point with band energies (18 atoms, 48 k-points, bands at 1 k-point): 13 min on 32 vCPUs (AMD EPYC).", "Our DFT code, r²SCAN DFPT Γ-point phonons, permittivity and Born charges with their ground state (18 atoms, 81 k-points, further k-points of its own for the field's response): 5.0 min on 16 vCPUs (AMD EPYC).", "pydefect, finite-size charge corrections, 11 runs: 2 s each on 4 vCPUs, summing to 22 s.", "Its runs, timed or not, include those on the perfect crystal, and the semilocal search for the defect's structures."]}}